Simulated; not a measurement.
{"formula": "Ra3Si6O9N4", "space_group": "P3", "property": "spin–orbit splittings at the band edges", "method": {"name": "r²SCAN with spin–orbit coupling", "program": "dft", "known_error": "In our tests on 11 semiconductors with no atom heavier than tellurium, r²SCAN's split-off energies were typically 5% under the measured ones (in Carrier and Wei, arXiv:cond-mat/0403409), while its gaps are usually too narrow, and its spin splittings have had only one test against measurement (Sakano et al., arXiv:1205.3005)."}, "notes": ["The bands, and so the gap, were made self-consistent with spin–orbit coupling, with no atom moved.", "Coordinates of k are in the reciprocal axes of the conventional cell.", "The remaining notes are on the crystal's structure and ground state.", "Nearly all the compounds of Ra from which the hull is built are copies of like elements' compounds, so a missing competing phase is likelier than usual.", "The gap in r²SCAN is typically 20 to 30% too narrow, by our tests."], "structure": {"cell": {"a": 7.319, "c": 6.946}, "sites": [["Ra", "1a", 0, 0, 0], ["Ra", "1b", "1/3", "2/3", 0.127], ["Ra", "1c", "2/3", "1/3", 0.1969], ["Si", "3d", 0.0411, 0.789, 0.4914], ["Si", "3d", 0.453, 0.0765, 0.6964], ["O", "3d", 0.0143, 0.7272, 0.2681], ["O", "3d", 0.1178, 0.4079, 0.5536], ["O", "3d", 0.4001, 0.023, 0.9193], ["N", "1a", 0, 0, 0.5404], ["N", "3d", 0.4261, 0.2945, 0.6313]], "relaxed_in": "r²SCAN", "starting_structure": "a guess, made by putting other elements into another crystal's structure, with its cell estimated from like compounds, by learned potentials and a fit to DFT's volumes"}, "values": {"r²SCAN_gap_without_the_coupling_eV": 4.76, "r²SCAN_gap_with_the_coupling_eV": 4.76, "valence_top_at": "near k = (0.4, 0.2, 0.33)", "conduction_bottom_at": "Γ", "valence_spin_splitting_meV": 16, "conduction_spin_splitting_meV": 0, "conduction_spin_splitting_coefficient_α_eV_Å": "under 0.05"}, "ground_state": {"method": "r²SCAN", "program": "dft", "energy_above_hull_meV_per_atom": 0, "magnetic_order": "none"}, "notes_on_the_results": {"notes": ["Without the coupling, neither edge is a threefold level that lies clear of the other bands, so no split-off energy is given.", "Spins at the valence edge: the band's two branches lie 16 meV apart. The edge is a valley away from the k-points at which time reversal makes them meet, so it has no linear coefficient. Of such points the band comes nearest to the edge at L, 9.9 meV lower, near which its branches part by 2αk, with α of 0.09 eV Å roughly along [1 1 2], under 0.05 roughly along [1 −3 0], and next to nothing at right angles to both.", "Spins at the conduction edge: the band's two branches lie within 1 meV of each other. Near Γ they have no splitting that is linear in k, or one with a coefficient under 0.05 eV Å. The fit gives about 0.037, which is too small to be resolved here."]}, "run_times": {"this_property": ["r²SCAN+SOC single point with band energies (22 atoms, 4×4×4 k-mesh, with a search for the band edges over many further k-points): 20 min on 16 vCPUs (Intel Xeon)."]}}